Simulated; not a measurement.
{"material": "amorphous Pr₀.₆Ti₀.₄O₁.₀₃N₀.₄₄ on GaN", "family": "amorphous insulators on GaN and silicon carbide", "design": {"channel": "GaN", "host": "Pr", "guest": "Ti", "share": 0.4, "nitrogen": 0.3}, "what": "band alignment of amorphous Pr₀.₆Ti₀.₄O₁.₀₃N₀.₄₄ on GaN(0001)", "method": "The line-up is the mean of 10 stacks in r²SCAN, and the insulator's edges are the median of 6 vibrating cells in dielectric-dependent PBE0. All were quenched with the learned potential PET-MAD. The channel's edges are HSE06's, with spin–orbit coupling. The code is our DFT code, but for the channel's lattice and spin–orbit shift and the permittivity, which are VASP's. The interfaces are abrupt, with no interlayer. A stack has a gap if r²SCAN gives it over 0.3 eV at its one k-point. The others are averaged in, and the barriers are unsound if they are the majority. The optical permittivity is from r²SCAN in VASP.", "check_against_measurements": {"summary": "Barriers for holes were compared with 18 photoemission values from three groups, mostly of simple oxides on GaN. A change of insulator within one group's values was 0.63 eV off, against 1.03 eV for predicting no change, but among the metal oxides alone it was hardly better than predicting no change. Barriers for electrons failed the same check (1.6 eV off, no better than no change), and oxynitrides, the interface's own dipole and the other properties are unchecked.", "properties": {"barrier for holes": {"bar": "missed, with an error in a change of 0.63 eV, where 0.5 was allowed and predicting no change gives 1.03", "least_change_taken_as_resolved": "0.65 eV"}}, "failed": {"barrier for electrons": "an error in a change of 1.63 eV, against a bar of 0.50 and 1.60 for predicting no change"}}, "known_limit": "Against 12 measured cases on GaN and SiC, ten of this method's conduction edges were within about 0.8 eV, as often high as low. MgO's was about 3 eV too low, and that of an oxide of Al and Ti 1.5 eV too high. So a change in the barrier for electrons between insulators was no better than predicting none. Where our DFT code holds a lanthanide's 4f shell in the core, it uses pslibrary's PAW files with an added f projector. That projector was set by agreement with VASP, so a repeat in VASP isn't wholly independent.", "caveats": ["The learned potential treated Pr as La. DFT has Pr with its 4f shell in the core, so the edges leave out any 4f levels.", "By our own rule, a cell is partly crystallised if its cations' strongest Bragg peak is over half a perfect crystal's. Glassy ones have 0.15 to 0.4 of it, and some lie between.", "The hybrid's gaps of these glasses can miss those of real films by about 2 eV either way. Silica's is 9.9 eV against a measured 8.9 (Afanas'ev and Stesmans, 2000), and MgO's barriers on GaN are 2.3 eV for holes and 0.1 for electrons, against a measured 1.2 and 2.8 (Supardan and colleagues, 2019)."], "percent_of_stacks_with_a_gap": 100.0, "channel_gap_ev": 3.154, "values": {"electron_barrier_ev": 0.984, "hole_barrier_ev": -0.253, "insulator_gap_ev": 3.885, "density_g_cm3": 5.39, "optical_permittivity": 4.94}, "standard_errors_of_sampling": {"electron_barrier_ev": 0.145, "hole_barrier_ev": 0.152, "insulator_gap_ev": 0.112, "density_g_cm3": 0.03, "optical_permittivity": 0.064}, "partly_crystallised_but_counted_with_the_rest": {"stacks": "0 of 10", "cells_of_the_glass": "0 of 6"}, "definitions": "The barrier for holes is the channel's valence edge less the insulator's, and that for electrons is the insulator's conduction edge less the channel's. By our own rule, the glass's valence edge passes over one filled level for every 20 anions, which in oxides usually puts it 0.2 to 0.7 eV under the highest, and with nitrogen can put it further. Its conduction edge passes over up to as many empty levels that are spread over fewer than ten atoms.", "run_times": ["r²SCAN and HSE06 on the channel's crystal in our DFT code (4 atoms): 11 s on 16 vCPUs (Intel Xeon).", "melt, quench and vibrations of the glass with PET-MAD, 6 runs (99 atoms): 926 to 1,402 s each on 4 vCPUs (AMD EPYC, Intel Xeon).", "r²SCAN relaxation of the glass in our DFT code, 6 runs (99 atoms): 269 to 1,143 s each on 16 vCPUs (Intel Xeon).", "levels of the glass in our DFT code, once with HSE06 and twice with dielectric-dependent PBE0, 6 runs (99 atoms): 393 to 760 s each on 16 vCPUs (Intel Xeon).", "melt and quench of the insulator on the channel with PET-MAD, 10 runs (280 atoms): 1,104 to 1,609 s each on 16 vCPUs (AMD EPYC).", "r²SCAN relaxation of the stack in our DFT code, 10 runs (370 atoms): 671 to 1,800 s each on 16 vCPUs (Intel Xeon)."]}